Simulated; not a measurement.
{"formula": "PtAu14Sn", "space_group": "Amm2", "property": "relaxed structure and formation energy", "method": {"name": "r²SCAN", "program": "dft", "known_error": "On alloys and other crystals with few anions or none in our tests, it missed measured formation enthalpies by 0.05 eV per atom and volumes by 1.5% on average. Its competing phases and elements may have used any of our builds. Put on one zero, their energies agreed within 0.13 meV per atom in nine of ten, but about one magnetic run in fifty ended in another state."}, "notes": ["A learned potential took the relaxation's first steps, and DFT finished it. No distortion of lower symmetry was looked for, except any that an order of spins or orbitals brings, so the crystal may be unstable against one.", "The values with spin–orbit coupling rest on a further run, with no atom moved. All the others leave it out.", "The hull is built from a list of measured and predicted phases of these elements, in the same method. Most of those were relaxed by a learned potential and then loosely by DFT, which in a few left the potential's cell as it was.", "In our tests the cohesive energies of 22 transition metals missed by 0.4 eV per atom on average, and a compound carries its elements' errors in proportion.", "The states at the Fermi level are averaged over about 0.1 eV.", "A label such as Au1 counts that element's sites, in the structure's order.", "The formation energy is relative to fcc Pt, fcc Au and grey Sn.", "Our list of phases has no other structure of this formula, so none was compared.", "r²SCAN puts grey tin, the reference for Sn, about 0.1 eV per atom too far below white tin, the metal (against the real difference in Mehl et al., arXiv:2010.07168). So a metal's formation energy can be about 0.1 eV too high for each Sn atom, as our fit to measured intermetallics also finds, with a wide scatter. That changes its energy above the hull only where elemental Sn is a competing phase."], "values": {"formation_energy_eV_per_atom": -0.008, "energy_above_hull_meV_per_atom": 68, "cohesive_energy_eV_per_atom": 3.56, "band_gap_eV": 0.0, "states_at_fermi_level_per_eV_per_atom": 0.35, "unenhanced_sommerfeld_coefficient_mJ_per_K2_per_mol_of_atoms": 0.81, "density_g_per_cm3": 18.06, "volume_Å3_per_atom": 17.65, "magnetic_order": "none", "formation_energy_with_spin_orbit_eV_per_atom": -0.004, "band_gap_with_spin_orbit_eV": 0.0, "states_at_fermi_level_with_spin_orbit_per_eV_per_atom": 0.36, "dimensions_of_bonding": 3, "is_polar": true, "nearest_neighbours_Å": {"Au–Au": 2.85, "Pt–Sn": 2.87}, "neighbours": {"Pt": "2 Sn at 2.87 Å and 10 Au at 2.90 to 2.95 Å [anticuboctahedron]", "Au1, Au2 and Au6": "12 Au at 2.87 to 2.98 Å [anticuboctahedron]", "Au3": "11 Au at 2.87 to 2.98 Å and 1 Pt at 2.95 Å [cuboctahedron]", "Au4": "11 Au at 2.87 to 2.97 Å and 1 Sn at 3.00 Å [cuboctahedron]", "Au5": "8 Au at 2.85 to 2.97 Å, 2 Sn at 2.89 and 2.92 Å and 2 Pt at 2.90 and 2.91 Å [anticuboctahedron]", "Au7": "10 Au at 2.86 to 2.97 Å, 1 Pt at 2.94 Å and 1 Sn at 2.95 Å [cuboctahedron]", "Sn": "2 Pt at 2.87 Å and 10 Au at 2.89 to 3.00 Å [anticuboctahedron]"}, "lowest_mixture_of_other_formulas": [{"formula": "Au", "share_of_atoms": 0.875}, {"formula": "PtSn", "space_group": "P6_3/mmc", "share_of_atoms": 0.125, "formation_energy_eV_per_atom": -0.607, "structure_is_from": "the Materials Project"}], "energy_above_that_mixture_meV_per_atom": 68}, "structure": {"cell": {"a": 9.726, "b": 5.747, "c": 10.104}, "sites": [["Pt", "2a", 0, 0, 0], ["Au", "2b", 0.5, 0, 0.1641], ["Au", "2b", 0.5, 0, 0.6646], ["Au", "4c", 0.2484, 0, 0.8321], ["Au", "4c", 0.2544, 0, 0.3306], ["Au", "4d", 0, 0.2482, 0.2497], ["Au", "4e", 0.5, 0.2493, 0.9144], ["Au", "8f", 0.2507, 0.249, 0.0813], ["Sn", "2a", 0, 0, 0.4986]], "relaxed_in": "r²SCAN", "before_relaxation": {"source": "a calculated one from the Alexandria database", "space_group": "Amm2", "cell": {"a": 9.721, "b": 5.75, "c": 10.41}, "sites": [["Pt", "2a", 0, 0, 0], ["Au", "2b", 0.5, 0, 0.1723], ["Au", "2b", 0.5, 0, 0.6732], ["Au", "4c", 0.248, 0, 0.8377], ["Au", "4c", 0.254, 0, 0.3355], ["Au", "4d", 0, 0.2485, 0.2496], ["Au", "4e", 0.5, 0.2494, 0.9226], ["Au", "8f", 0.2506, 0.2491, 0.0866], ["Sn", "2a", 0, 0, 0.4985]]}}, "notes_on_the_results": {"notes": ["No lower state came from starting with parallel spins."]}, "run_times": {"relaxation_and_ground_state": ["The learned potential PET-MAD, first guess at the structure, which DFT may not use (16 atoms): 15 s on 4 vCPUs (AMD EPYC).", "r²SCAN single point, 2 runs (16 atoms): 34 s (120 k-points, light settings) and 57 s (32 k-points, spin-polarised) on 4 vCPUs (Intel Xeon).", "r²SCAN single point, 3 runs (16 atoms): from 24 s (120 k-points, spin-polarised, light settings) to 46 s (768 k-points) on 16 vCPUs (Intel Xeon), summing to 95 s.", "r²SCAN relaxation, 2 runs (16 atoms): 31 s (128 k-points, 5 steps) and 2.0 min (768 k-points, 6 steps) on 16 vCPUs (Intel Xeon).", "r²SCAN single point with band energies (16 atoms, 180 k-points, bands at 148 k-points): 43 s on 16 vCPUs (Intel Xeon).", "r²SCAN single point with density of states (16 atoms, 75 k-points, 600-point k-mesh for the density of states): 31 s on 16 vCPUs (Intel Xeon).", "r²SCAN+SOC single point with density of states (16 atoms, 75 k-points, 600-point k-mesh for the density of states): 2.9 min on 16 vCPUs (Intel Xeon).", "Together these used 2.3 vCPU-hours."]}}